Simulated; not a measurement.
{"formula": "KNaCeF6", "space_group": "P-3", "property": "relaxed structure and formation energy", "method": {"name": "r²SCAN", "program": "dft", "known_error": "On oxides and halides in our tests, it missed measured formation enthalpies by 0.07 eV per atom and volumes by 1% on average. Its competing phases and elements may have used any of our builds. Put on one zero, their energies agreed within 0.13 meV per atom in nine of ten, but about one magnetic run in fifty ended in another state."}, "notes": ["A learned potential took the relaxation's first steps, and DFT finished it. No distortion of lower symmetry was looked for, except any that an order of spins or orbitals brings, so the crystal may be unstable against one.", "The hull is built from a list of measured and predicted phases of these elements, in the same method. Most of those were relaxed by a learned potential and then loosely by DFT, which in a few left the potential's cell as it was.", "A label such as F1 counts that element's sites, in the structure's order.", "The formation energy is relative to bcc K, bcc Na, fcc Ce and F₂ molecules.", "Our list of phases has no other structure of this formula, so none was compared.", "The gap of a halide in r²SCAN is typically 25 to 35% too narrow, by our tests."], "values": {"formation_energy_eV_per_atom": -3.631, "energy_above_hull_meV_per_atom": 0, "cohesive_energy_eV_per_atom": 4.87, "band_gap_eV": 2.82, "gap_is_direct": false, "least_direct_gap_eV": 2.85, "density_g_per_cm3": 4.08, "volume_Å3_per_atom": 14.28, "magnetic_order": "none", "dimensions_of_bonding": 3, "is_polar": false, "nearest_neighbours_Å": {"Ce–F": 2.21, "Na–F": 2.27, "K–F": 2.67}, "neighbours": {"K": "9 F (3 at 2.67, 3 at 2.76 and 3 at 2.78 Å)", "Na": "6 F (3 at 2.27 and 3 at 2.41 Å)", "Ce": "9 F (3 at 2.21, 3 at 2.34 and 3 at 2.42 Å) [CeF₉ tricapped trigonal prism]", "F1": "2 Ce at 2.34 and 2.42 Å, 1 Na at 2.41 Å and 1 K at 2.78 Å", "F2": "1 Ce at 2.21 Å, 1 Na at 2.27 Å and 2 K at 2.67 and 2.76 Å"}, "shortest_distances_of_other_pairs_Å": {"Na–Na": 3.37, "Na–Ce": 3.67, "K–Ce": 3.78, "K–Na": 3.82, "K–K": 3.98}, "lowest_mixture_of_other_formulas": [{"formula": "K2CeF6", "space_group": "P-62m", "share_of_atoms": 0.5, "formation_energy_eV_per_atom": -3.648, "structure_is_from": "the Materials Project"}, {"formula": "Na2CeF6", "space_group": "P321", "share_of_atoms": 0.5, "formation_energy_eV_per_atom": -3.597, "structure_is_from": "the Materials Project"}], "energy_above_that_mixture_meV_per_atom": -9}, "structure": {"cell": {"a": 6.22, "c": 7.673}, "sites": [["K", "2d", "1/3", "2/3", 0.112], ["Na", "2c", 0, 0, 0.2802], ["Ce", "2d", "1/3", "2/3", 0.6196], ["F", "6g", 0.0804, 0.39, 0.404], ["F", "6g", 0.1108, 0.3853, 0.8186]], "relaxed_in": "r²SCAN", "before_relaxation": {"source": "a guess, made by putting other elements into another crystal's structure, and relaxing or resizing it with learned potentials", "space_group": "P-3", "cell": {"a": 6.177, "c": 7.719}, "sites": [["K", "2d", "1/3", "2/3", 0.1105], ["Na", "2c", 0, 0, 0.2804], ["Ce", "2d", "1/3", "2/3", 0.6208], ["F", "6g", 0.0786, 0.3885, 0.4039], ["F", "6g", 0.1099, 0.3837, 0.8197]]}}, "notes_on_the_results": {"notes": ["Through its 6 F, Na shares edges with 3 Ce, and corners with 3 Ce. Through its 9 F, Ce shares edges with 3 Na and 3 Ce, and corners with 3 Na. That count leaves out K.", "The relaxed crystal is itself among the listed phases, one built by analogy with a form of KNaThF₆.", "No moments survive from a start with parallel spins.", "The band gap is indirect, from a point near k = (0.17, 0.33, 0.42) to A. The least direct gap lies at Γ. Here k is in the reciprocal axes of the conventional cell."]}, "run_times": {"relaxation_and_ground_state": ["The learned potential PET-MAD, first guess at the structure, which DFT may not use (18 atoms): 13 s on 4 vCPUs (Intel Xeon).", "r²SCAN single point, 2 runs (18 atoms): 22 s (36 k-points, spin-polarised) and 43 s (144 k-points) on 4 vCPUs (Intel Xeon).", "r²SCAN relaxation (18 atoms, 36 k-points, 6 steps): 22 s on 4 vCPUs (Intel Xeon).", "r²SCAN single point with band energies, 2 runs (18 atoms, 36 k-points): 6 s (bands at 75 k-points) and 8 s (bands at 50 k-points) on 16 vCPUs (Intel Xeon).", "Together these used 10 vCPU-minutes."]}}